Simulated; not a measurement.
{"formula": "BaCuTeF", "space_group": "P4/nmm", "property": "shifts of the vibrations at Γ with pressure", "method": {"name": "harmonic modes at Γ, from force constants by perturbation theory in r²SCAN, in cells with 2% less and more volume, with the shape and atoms relaxed", "program": "The DFT code, with our own scripts for the modes and their slopes", "known_error": "In our tests on 14 insulators without moments, half of 62 measured slopes, all under 10 cm⁻¹ per GPa, were met within 0.4, and nine in ten within 1.1."}, "notes": ["A Grüneisen parameter is −d ln ν/d ln V, and a slope is that times the frequency over the bulk modulus, both at zero pressure and 0 K.", "A line whose frequency is imaginary or zero is given no shift.", "In our tests, two codes' Grüneisen parameters differed by up to 0.15 for lines above 170 cm⁻¹, and mostly by up to 0.4 for those from 90 to 150, and none under 90 was compared. For a line near 90 cm⁻¹ that pressure softens fast, they were −5.9 and −4.4.", "Polar modes are taken at their transverse frequencies.", "A negative frequency is an imaginary one.", "The values leave out spin–orbit coupling.", "The remaining notes are on the crystal's structure and ground state.", "r²SCAN puts Cu's and Ag's filled d levels too high, so such a compound's gap is typically 0.6 to 1.1 eV too narrow, and can close.", "With spin–orbit coupling a gap in r²SCAN is usually too narrow, so it needn't be nearer the real one than the gap without."], "caution": "Some of these results are doubtful; see the notes after them.", "values": {"highest_mode_slope_cm-1_per_GPa": null, "highest_mode_gruneisen_parameter": null, "least_gruneisen_parameter_of_modes_from_50_cm-1": null, "modes": [{"frequency_cm-1": -26, "symmetry": "Eg", "allowed_in": "Raman", "gruneisen_parameter": null, "slope_cm-1_per_GPa": null, "kinetic_energy_and_motion": "Cu 60%, Te 37%"}, {"frequency_cm-1": 69, "symmetry": "Eu", "allowed_in": "infrared", "gruneisen_parameter": null, "slope_cm-1_per_GPa": null, "kinetic_energy_and_motion": "Ba 43%, Cu 40%"}, {"frequency_cm-1": 71, "symmetry": "A2u", "allowed_in": "infrared", "gruneisen_parameter": null, "slope_cm-1_per_GPa": null, "kinetic_energy_and_motion": "Ba 54%, Te 30%"}, {"frequency_cm-1": 89, "symmetry": "Eg", "allowed_in": "Raman", "gruneisen_parameter": null, "slope_cm-1_per_GPa": null, "kinetic_energy_and_motion": "Ba 88%"}, {"frequency_cm-1": 99, "symmetry": "B1g", "allowed_in": "Raman", "gruneisen_parameter": null, "slope_cm-1_per_GPa": null, "kinetic_energy_and_motion": "Cu 100%; stretches Cu–Te"}, {"frequency_cm-1": 115, "symmetry": "Eu", "allowed_in": "infrared", "gruneisen_parameter": null, "slope_cm-1_per_GPa": null, "kinetic_energy_and_motion": "Te 52%, Cu 42%; stretches Cu–Te"}, {"frequency_cm-1": 115, "symmetry": "A1g", "allowed_in": "Raman", "gruneisen_parameter": null, "slope_cm-1_per_GPa": null, "kinetic_energy_and_motion": "Ba 60%, Te 40%"}, {"frequency_cm-1": 125, "symmetry": "A2u", "allowed_in": "infrared", "gruneisen_parameter": null, "slope_cm-1_per_GPa": null, "kinetic_energy_and_motion": "Cu 67%, Te 31%; stretches Cu–Te"}, {"frequency_cm-1": 135, "symmetry": "Eg", "allowed_in": "Raman", "gruneisen_parameter": null, "slope_cm-1_per_GPa": null, "kinetic_energy_and_motion": "Te 62%, Cu 31%; stretches Cu–Te"}, {"frequency_cm-1": 140, "symmetry": "A1g", "allowed_in": "Raman", "gruneisen_parameter": null, "slope_cm-1_per_GPa": null, "kinetic_energy_and_motion": "Te 60%, Ba 40%"}, {"frequency_cm-1": 198, "symmetry": "Eu", "allowed_in": "infrared", "gruneisen_parameter": null, "slope_cm-1_per_GPa": null, "kinetic_energy_and_motion": "F 88%; stretches Ba–F"}, {"frequency_cm-1": 200, "symmetry": "B1g", "allowed_in": "Raman", "gruneisen_parameter": null, "slope_cm-1_per_GPa": null, "kinetic_energy_and_motion": "F 100%; stretches Ba–F"}, {"frequency_cm-1": 239, "symmetry": "Eg", "allowed_in": "Raman", "gruneisen_parameter": null, "slope_cm-1_per_GPa": null, "kinetic_energy_and_motion": "F 98%; stretches Ba–F"}, {"frequency_cm-1": 249, "symmetry": "A2u", "allowed_in": "infrared", "gruneisen_parameter": null, "slope_cm-1_per_GPa": null, "kinetic_energy_and_motion": "F 90%; stretches Ba–F"}], "bulk_modulus_GPa": 50, "percent_change_of_axes_for_1_percent_of_volume": {"a": 0.21, "c": 0.57}}, "structure": {"origin_choice": 2, "cell": {"a": 4.422, "c": 9.415}, "sites": [["Ba", "2c", 0.25, 0.25, 0.3433], ["Cu", "2a", 0.75, 0.25, 0], ["Te", "2c", 0.25, 0.25, 0.8401], ["F", "2b", 0.75, 0.25, 0.5]], "relaxed_in": "r²SCAN", "starting_structure": "a calculated one from the Materials Project"}, "ground_state": {"method": "r²SCAN", "program": "dft", "energy_above_hull_meV_per_atom": 0, "magnetic_order": "none"}, "notes_on_the_results": {"notes": ["An imaginary frequency means that in r²SCAN the crystal would distort along that vibration. Moving the atoms along the vibration at 26i cm⁻¹ would lower the space group to C2/m or P2_1/m, or further, depending on how its components are combined.", "No shift counts as a value, since the structure is unstable as calculated.", "Its harmonic spectrum, by frozen waves, has a mode of 32i cm⁻¹ at Z, so the crystal may distort at 0 K, and all of this is for the undistorted structure."]}, "run_times": {"this_property": ["r²SCAN relaxation in a fixed cell, 7 runs (8 atoms, 196 k-points): from 13 s to 19 s (both of those: 2 steps) on 4 vCPUs (AMD EPYC), summing to 1.9 min.", "r²SCAN DFPT Γ-point phonons with their ground state, 4 runs (8 atoms): from 20 s (128 k-points) to 53 s (486 k-points) on 16 vCPUs (AMD EPYC), summing to 2.8 min.", "Together these used 53 vCPU-minutes."]}}